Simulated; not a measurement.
{"property": "capture of carriers at a defect's level", "host": "monoclinic HfO₂", "formula": "HfO2", "space_group": "P2_1/c", "defect": "Sc on a site of Hf next to Si on a site of Hf", "symbol": "Sc_Hf–Si_Hf", "level": "(-2/-3)", "series": ["Capture at the levels of Sc_Hf–Si_Hf in monoclinic HfO₂", "Capture at the (-2/-3) level of Sc_Hf in monoclinic HfO₂, alone and with a neighbouring defect", "Capture at the (-2/-3) level of Si_Hf in monoclinic HfO₂, alone and with a neighbouring defect"], "method": "Every value is calculated by DFT, and not measured, in our plane-wave PAW DFT code. Each is under its method's name: the screened hybrid HSE06; DD-r²SCAN, which is r²SCAN with a share of 1/ε∞ = 0.22 of unscreened exact exchange; the middle-range hybrid HISS; or plain r²SCAN, whose gap is too narrow. The cell has 144 sites, on r²SCAN's lattice, with one mean-value k-point and smooth cutoffs centred on 510 eV (HSE06 and HISS) and 540 eV (DD-r²SCAN and r²SCAN). Each charge's start came from a search of many sites, shapes and spins in r²SCAN and HSE06, on an earlier build. HSE06 relaxed those starts. To find two states that a downhill path joins, one charge's structure is then given the other charge and relaxed. Each method relaxed both states at those spins, and followed each along the line through the minima, with closed shells kept unpolarised. Lower electronic states were searched for at both minima's structures, and not at the other points. The points take a looser SCF tolerance than the default, which moved a test's energy by under 0.2 meV. Where the carrier leaves its orbital on the defect, the difference of the two curves is extended as a straight line. Levels have Kumagai and Oba's correction (Phys. Rev. B 89, 195205), and count from that method's own band edges. The ions beyond the cell are added, as a second vibration that a point charge displaces, to the relaxation energies, Huang–Rhys factors, light, barriers and cross-sections. Cross-sections follow Alkauskas, Yan and Van de Walle (Phys. Rev. B 90, 075202), on each method's anharmonic curves. All take HSE06's electron–phonon coupling with the bands within 26 meV of the edge, uncorrected for the cell's charge, and a point charge's Sommerfeld factor at HSE06's harmonic mean mass. That analysis is by our own code. There is no spin–orbit coupling, dispersion term, vibrational entropy or narrowing of the gap by vibrations.", "lab_check": {"result": "This kind missed most of the marks that were set before it was compared with measurements. Only its levels passed. The figures are HSE06's, mostly for Si, Ge and GaN, and no gate oxide or silicon nitride was checked.", "levels": "Passed in HSE06 and DD-r²SCAN, and missed in the other two. 55 of 57 were found, and missed by 0.13 eV on average (10% of the gap), and by up to 0.67. DD-r²SCAN's missed by 0.13, HISS's by 0.18 and r²SCAN's by 0.28. Differences within a host missed by 0.14 eV, which is 90% of their mean size, though those over 0.2 eV had the right sign in 93% of pairs. The only three in oxides (Ga₂O₃ and ZnO) were all about 0.4 eV too shallow (34 to 71% of their depth). HSE06's gaps of GaN and AlN are 8% too narrow, and the other hybrids' 5 to 16% too wide. Oxides' gaps may be further off.", "relaxation_energies": "Missed. 20 were too large by 0.17 eV on average (53% of the measured mean), as an offset and not a factor, and the other hybrids' were larger still. In GaN about 0.07 eV of that comes from how the measured ones are defined. Changes within a host were good to 28%, and those over 0.1 eV had the right sign in 96% of pairs. Ten phonon energies were 37% too low, largely as they leave out the ions beyond the cell.", "light": "Missed. All 16 energies were too low, by 0.45 eV on average (17%; DD-r²SCAN's missed by 12% and HISS's by 11%) and by up to 1.3 in ZnO, though changes over 0.2 eV within a host all had the right sign. Ten widths in GaN were within 11% on average, but their order was unreliable.", "cross_sections": "Missed badly. 30 of 44 got a value. The 16 that release under three times their relaxation energy were off by a median factor of 10, and by up to 10⁵. The other 14 were off by a median factor of about 6,000, and by up to 10¹⁰ or more, nearly all too low, as were all 7 at attractive centres.", "barriers": "Missed. The cross-sections' own had a value for only 11, which missed by 0.02 eV on average, or as much as their size. Of the 16 classical barriers on the curves, 8 were under 0.1 eV, and the rest were 0.12 to 2.3 eV. So a high barrier or a small cross-section here doesn't show that the real capture is slow."}, "known_error": "A random sample, of 69 levels of 25 defects, was repeated in HSE06 in a cell about twice as large, at one k-point. In gaps over 2 eV the levels moved by 0.3% of the gap on average, the relaxation energies by 1.5% of their mean and the barriers by 5% of theirs. In narrower gaps those were 1.3%, 7% and 27%, the last mostly in a few cases. Cross-sections typically moved under twofold, but at worst by over 10⁵ (in Ge). By the later, fuller set of those repeats, about one in nine distances between the minima, and one in seven Huang–Rhys factors, moved by 10% or more. Searching 26 crossings in all coordinates changed their barriers by about 20% of their mean, and lowered 5 by over 0.1 eV. In a small cell, VASP's HSE06 repeated 172 sums of the two relaxation energies to 0.3% of their mean in the wider gaps, and to 0.5% in the narrower. In one more it ended in another electronic state, and was 55% higher. A barrier that rests on an extended curve is rough. Searching 61 defects again, with three times the random moves, found a lower state at 7 of their 183 stable charges (4%).", "definitions": "Q is the mass-weighted distance along the straight line from the higher charge's minimum (x = 0) to the lower's (x = 1). A charge's relaxation energy is its energy at the other's structure above its own minimum. Its phonon energy is from the cell's curvature along Q about that minimum, and its Huang–Rhys factor counts the phonons in its relaxation. A barrier on the curves is the least classical energy at which the two states meet, with the carrier at its band's edge. Tunnelling or a crossing off the line can make a real activation energy far lower, and a repulsive centre's field adds to it. Marcus's is (released − λ)²/4λ, for the mean relaxation energy λ, where the two are within twofold. A capture is inverted if it releases more than the final charge's relaxation energy. Light's energies are vertical ones, between the level and that band's edge. They're given where they lie in the gap and both charges keep the carrier on the defect, and don't show that it glows. A width is at half height, for a Gaussian. It takes one vibration along the line for all those in the cell, and so is narrower than they would give wherever soft and stiff ones both take part. A cross-section is for direct capture by many phonons alone, into one final structure, and is the coefficient over √(3kT/m), with the density-of-states mass. It leaves out capture through excited or hydrogen-like states, other vibrations, Auger capture and light, so a real one can be far larger. The carrier is taken to be in its band, though many oxides trap holes by themselves. A host's atom between the sites, with an empty site beside it, has sometimes just swung aside by about 1 Å, with its bonds whole. A small v is a vacancy.", "notes_with_values_in_HSE06_unless_they_name_another_method": ["In this host HSE06 traps a hole with no defect, about 0.11 eV from its band's edge. So a defect binds one only by as much as its level is deeper than that.", "Some of these results are doubtful; see the notes after them."], "band_gap_eV": {"HSE06": 5.72, "DD-r²SCAN": 6.58, "HISS": 6.58, "r²SCAN": 4.59}, "level_above_valence_band_eV": {"HSE06": 5.31, "DD-r²SCAN": 5.99, "HISS": 6.14, "r²SCAN": 4.62}, "distance_between_the_minima_u½Å": {"HSE06": 1.84, "DD-r²SCAN": 1.86, "HISS": 1.87, "r²SCAN": 1.74}, "longest_move_of_an_atom_Å": {"HSE06": 0.14, "DD-r²SCAN": 0.14, "HISS": 0.14, "r²SCAN": 0.12}, "part_of_each_relaxation_energy_from_ions_beyond_the_cell_eV": 0.28, "states": [{"charge": -2, "net_spin_μB": 1, "structure_in_HSE06": "One Sc lies on a 7-fold site of Hf, with 7 O at 2.04 to 2.30 Å. One Si lies 0.66 Å from a 7-fold site of Hf, with 3 O at 1.65 to 1.67 Å. Those two atoms are 2.87 Å apart.", "relaxation_energy_eV": {"HSE06": 1.23, "DD-r²SCAN": 1.28, "HISS": 1.35, "r²SCAN": 1.08}, "phonon_energy_meV": {"HSE06": 49, "DD-r²SCAN": 50, "HISS": 52, "r²SCAN": 48}, "Huang_Rhys_factor": {"HSE06": 23.0, "DD-r²SCAN": 23.0, "HISS": 24.0, "r²SCAN": 20.0}}, {"charge": -3, "net_spin_μB": 0, "structure_in_HSE06": "One Sc lies on a 7-fold site of Hf, with 7 O at 2.06 to 2.30 Å. One Si lies 0.52 Å from a 7-fold site of Hf, with 3 O at 1.75 to 1.79 Å. Those two atoms are 2.92 Å apart.", "relaxation_energy_eV": {"HSE06": 1.01, "DD-r²SCAN": 1.06, "HISS": 1.15, "r²SCAN": 0.8}, "phonon_energy_meV": {"HSE06": 45, "DD-r²SCAN": 45, "HISS": 47, "r²SCAN": 41}, "Huang_Rhys_factor": {"HSE06": 20.0, "DD-r²SCAN": 21.0, "HISS": 22.0, "r²SCAN": 16.0}}], "electron_capture": {"reaction": "Sc_Hf–Si_Hf(-2) + e⁻ → Sc_Hf–Si_Hf(-3)", "centre": "repulsive", "energy_released_eV": {"HSE06": 0.41, "DD-r²SCAN": 0.59, "HISS": 0.43, "r²SCAN": -0.04}, "barrier_on_the_curves_eV": {"DD-r²SCAN": 0.06}, "Marcus's_barrier_eV": {"HSE06": 0.11, "DD-r²SCAN": 0.07, "HISS": 0.13, "r²SCAN": 0.25}, "absorbed_light_that_frees_the_carrier_eV": {"HSE06": 1.64, "DD-r²SCAN": 1.87, "HISS": 1.79, "r²SCAN": 1.05}, "direct_multiphonon_cross_section_at_300_K_cm²": {"HSE06": 2e-19, "DD-r²SCAN": 1e-18, "HISS": 7.9e-20, "r²SCAN": 3.8e-22}, "its_range_among_the_hybrids_in_decades": 1.1, "in_HSE06": {"coupling_eV_per_u½Å": 0.08, "coupling_taken_at": "Sc_Hf–Si_Hf(-3)", "Sommerfeld_factor_at_300_K": 0.00016, "coefficient_at_300_K_cm³_per_s": 1.8e-12, "cross_section_cm²": {"150 K": 5.6e-21, "450 K": 1.3e-18}, "its_activation_energy_near_300_K_eV": 0.13}}, "hole_capture": {"reaction": "Sc_Hf–Si_Hf(-3) + h⁺ → Sc_Hf–Si_Hf(-2)", "centre": "attractive", "energy_released_eV": {"HSE06": 5.31, "DD-r²SCAN": 5.99, "HISS": 6.14, "r²SCAN": 4.62}, "barrier_on_the_curves_eV": {"HSE06": "over 2.5", "DD-r²SCAN": "over 2.5", "HISS": "over 2.5", "r²SCAN": "over 2.5"}, "Marcus's_barrier_eV": {"HSE06": "over 2.5", "DD-r²SCAN": "over 2.5", "HISS": "over 2.5", "r²SCAN": "over 2.5"}, "emitted_light_eV": {"HSE06": 4.08, "DD-r²SCAN": 4.71, "HISS": 4.79, "r²SCAN": 3.54}, "its_width_at_0_K_eV": {"HSE06": 0.63, "DD-r²SCAN": 0.64, "HISS": 0.66, "r²SCAN": 0.6}, "doubts_on_the_cross_section": "In HSE06 the capture releases over three times its relaxation energy, where one vibration gives far too little, and other routes usually take over. An attractive centre often captures much faster through its hydrogen-like states.", "direct_multiphonon_cross_section_at_300_K_cm²": {"HSE06": "under 1e-24", "DD-r²SCAN": "under 1e-24", "HISS": "under 1e-24", "r²SCAN": "under 1e-24"}, "in_HSE06": {"coupling_eV_per_u½Å": 0.0079, "coupling_taken_at": "Sc_Hf–Si_Hf(-2)", "Sommerfeld_factor_at_300_K": 45.0}}, "agreement_between_methods": {"the_level_lies": {"in the gap's upper half": "HSE06, DD-r²SCAN and HISS", "outside the gap": "r²SCAN"}, "the_lower_barrier_on_the_curves_is": {"the electron's": "HSE06, DD-r²SCAN, HISS and r²SCAN"}, "the_electron's_capture_is": {"not inverted": "HSE06, DD-r²SCAN, HISS and r²SCAN"}, "the_hole's_capture_is": {"inverted": "HSE06, DD-r²SCAN, HISS and r²SCAN"}, "range_of_λ_among_the_hybrids_as_percent_of_its_mean": 12}, "atoms_in_HSE06": {"orbital_that_takes_the_carrier": "By Löwdin's projections at x = 0.5 and one k-point, which can make like atoms differ, it has 62% on Si1 (mostly s), and 3% on the half of the atoms that is furthest from the defect.", "bonds_and_near_distances_that_change_most_Å_from_-2_to_-3": ["O3–Si1 1.674 → 1.789", "O2–Si1 1.670 → 1.775", "O1–Si1 1.652 → 1.753", "O1–Sc1 2.189 → 2.104", "Hf1–O2 2.109 → 2.042", "O6–Sc1 2.161 → 2.219"], "columns": "atom | place at x = 0, in Å from the defect's middle | move to x = 1, in Å | moments at x = 0 and 1, in μB | Bader charges likewise", "nearest_atoms": ["Sc1 | -0.96 0.31 -1.02 | 0.04 -0.03 0.04 | 0.01 0.00 | 2.16 2.16", "Si1 | 0.96 -0.31 1.02 | 0.11 0.04 0.07 | 0.56 0.00 | 2.51 1.85", "O1 | -0.23 0.84 0.97 | -0.10 -0.05 0.00 | 0.06 0.00 | -1.54 -1.51", "O2 | 0.36 -1.59 1.91 | -0.04 -0.05 0.02 | 0.06 0.00 | -1.55 -1.51", "O3 | 0.78 -0.85 -0.56 | -0.02 -0.04 -0.01 | 0.05 0.00 | -1.54 -1.51", "O4 | 0.27 1.79 -1.68 | 0.01 0.00 0.01 | 0.00 0.00 | -1.37 -1.37", "O5 | -1.58 -1.18 -2.39 | -0.01 -0.01 0.00 | 0.00 0.00 | -1.41 -1.41", "O6 | -2.49 1.43 0.03 | -0.05 0.00 -0.01 | 0.00 0.00 | -1.41 -1.41", "O7 | -2.07 1.36 -2.62 | 0.01 0.00 0.00 | 0.00 0.00 | -1.41 -1.41", "O8 | -2.03 -1.30 0.24 | -0.03 -0.02 0.00 | 0.00 0.00 | -1.41 -1.40", "O9 | 3.29 -1.38 0.09 | 0.09 -0.05 -0.06 | 0.03 0.00 | -1.38 -1.38", "O10 | 2.76 1.51 -0.05 | 0.08 0.06 -0.04 | 0.03 0.00 | -1.37 -1.36", "O11 | 2.29 1.43 2.76 | 0.06 0.07 0.07 | 0.04 0.00 | -1.36 -1.35", "Hf1 | -1.37 -2.75 1.64 | 0.01 0.01 0.00 | 0.01 0.00 | 2.76 2.74"]}, "curves_in_HSE06": {"columns": "x | Q in u½Å | the cell's energy in eV above its own minimum, of Sc_Hf–Si_Hf(-2) | of Sc_Hf–Si_Hf(-3). Brackets mark a point that the curve leaves out, as one charge's electrons are changing their state there or before it, and a dash one that wasn't obtained.", "points": ["-1.68 | -3.08 | 2.487 | –", "-1.20 | -2.20 | 1.379 | (2.587)", "-0.78 | -1.43 | 0.597 | (1.892)", "-0.38 | -0.70 | 0.142 | 1.262", "0.00 | 0.00 | 0.000 | 0.722", "0.25 | 0.46 | 0.061 | 0.424", "0.50 | 0.92 | 0.242 | 0.194", "0.75 | 1.38 | 0.538 | 0.050", "1.00 | 1.84 | 0.944 | 0.000", "1.42 | 2.61 | 1.861 | 0.144", "1.86 | 3.42 | 3.089 | 0.597", "2.33 | 4.27 | 4.636 | 1.390", "2.83 | 5.19 | 6.543 | 2.584"]}, "host_crystal": {"primitive_cell_Å": ["5.1136 0.0000 -0.0068", "0.0000 5.1816 0.0000", "-0.8647 0.0000 5.2237"], "supercell_matrix": [[-1, 2, -1], [1, 2, 1], [2, -1, -1]], "nearest_image_Å": 12.4, "means_over_directions_in_r²SCAN": {"optical_permittivity": 4.55, "static_permittivity": 17.6, "mean_longitudinal_optical_phonon_meV": 83}, "masses_of_one_band_and_valley_in_HSE06": {"electron": {"density_of_states": 1.6, "harmonic_mean": 1.3}, "hole": {"density_of_states": 3.1, "harmonic_mean": 2.7}}}, "notes_on_the_results": {"notes_with_values_in_HSE06_unless_they_name_another_method": ["In the search for starts this pair at -3 lay above its separated parts at every Fermi level, so there it isn't bound, and would last only while they can't move.", "In r²SCAN the level lies outside the gap, so one of the two charges would give up its carrier to a band."]}, "run_times": ["HSE06 relaxation and search for lower electronic states in our DFT code, 3 runs (144 atoms): 29 to 45 s each on one H100.", "HSE06 in our DFT code: both charges' relaxations, the points of both curves, and the searches for lower electronic states (144 atoms): 231 s on one H100.", "HSE06 relaxation of the perfect supercell, and band edges in the primitive cell, in our DFT code (144 atoms): 19 s on one H200.", "HSE06 electron–phonon couplings with the band edges in our DFT code (144 atoms): 161 s on one H100.", "DD-r²SCAN in our DFT code: both charges' relaxations, the points of both curves, and the searches for lower electronic states (144 atoms): 319 s on one H100.", "DD-r²SCAN relaxation of the perfect supercell, and band edges in the primitive cell, in our DFT code (144 atoms): 17 s on one H200.", "HISS in our DFT code: both charges' relaxations, the points of both curves, and the searches for lower electronic states (144 atoms): 301 s on one H100.", "HISS relaxation of the perfect supercell, and band edges in the primitive cell, in our DFT code (144 atoms): 49 s on one H200.", "r²SCAN in our DFT code: both charges' relaxations, the points of both curves, and the searches for lower electronic states (144 atoms): 1,663 s on 32 vCPUs (AMD EPYC 9755).", "r²SCAN relaxation of the perfect supercell, and band edges in the primitive cell, in our DFT code (144 atoms): 20 s on 32 vCPUs (AMD EPYC)."]}